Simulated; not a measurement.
{"formula": "Ba2FeV2O8(OH)", "space_group": "P2_1/m", "property": "magnetic ordering temperature, exchange couplings and magnons", "method": {"name": "r²SCAN+U (U = 2.5 eV on Fe and 1 eV on V) fit to collinear orders' energies, with a classical Monte Carlo", "program": "The DFT code and UppASD 6.0.2", "known_error": "On oxides and fluorides with a U it was mostly too low, and came within a quarter of the measured ordering temperature for 7 of 9 in our first test but only 1 of 11 in a second, where it gave 0.1 to 2 times the measured one, and it was far too high for a ferromagnetic iodide."}, "notes": ["These values belong to the calculated collinear order, which may well not be the real one, and another order would have others.", "The couplings are from the energies of collinear orders, with the relaxed crystal held. 13 runs were made, in cells of up to 60 atoms. The k-meshes have 12 to 24 points.", "The Curie–Weiss temperature is much rougher than an ordering temperature, and can have the wrong sign where couplings compete.", "A coupling's neighbours are the number of such pairs that an atom of its first site has, on average.", "With the same couplings, quantum spins S would have mean-field and Curie–Weiss temperatures (S + 1)/S times as large as these classical ones.", "With a U the couplings and magnons may still be too strong. Classical spins order too low, which can hide that in the temperature.", "The remaining notes are on the crystal's structure and ground state.", "In our tests on oxides, the gap in r²SCAN with a U missed measured ones by 0.5 eV on average, and was about as often too wide as too narrow.", "r²SCAN+U can choose the wrong magnetic order, or give one to a crystal that really has none."], "caution": "Some of these results are doubtful; see the notes after them.", "structure": {"cell": {"a": 7.876, "b": 6.173, "c": 9.205, "beta": 113.13}, "sites": [["Ba", "2e", 0.2622, 0.25, 0.7533], ["Ba", "2e", 0.6783, 0.25, 0.589], ["Fe", "2a", 0, 0, 0], ["V", "2e", 0.0473, 0.25, 0.3345], ["V", "2e", 0.4369, 0.25, 0.1719], ["O", "2e", 0.1915, 0.25, 0.0479], ["O", "2e", 0.2703, 0.25, 0.4579], ["O", "2e", 0.5519, 0.25, 0.0521], ["O", "2e", 0.8225, 0.25, 0.9312], ["O", "2e", 0.9232, 0.25, 0.4461], ["O", "4f", 0.0053, 0.0144, 0.2191], ["O", "4f", 0.4986, 0.031, 0.2912], ["H", "2e", 0.7283, 0.25, 0.9767]], "relaxed_in": "r²SCAN+U (U = 2.5 eV on Fe and 1 eV on V)", "starting_structure": "a measured one from the Crystallography Open Database"}, "values": {"neel_temperature_K": null, "mean_field_temperature_K": 49, "curie_weiss_temperature_K": -62, "model_keeps_the_order": true, "magnon_bandwidth_meV": 4.4, "fastest_magnon_speed_km_per_s": 2.0, "mean_spins_with_what_they_induce_μB": {"Fe": 5.0}, "chief_couplings": [{"pair": "Fe–Fe", "distance_Å": 3.09, "neighbours": 2, "spins": "opposed", "J_meV": -7.19}, {"pair": "Fe–Fe", "distance_Å": 6.17, "neighbours": 2, "spins": "parallel", "J_meV": -0.85}]}, "ground_state": {"method": "r²SCAN+U", "program": "dft", "energy_above_hull_meV_per_atom": 0, "magnetic_order": "antiferromagnetic"}, "notes_on_the_results": {"notes": ["They are fitted to E = −Σ J e·e over pairs of unit vectors, so a positive J favours parallel spins. There are 4 couplings, out to 9.2 Å, which take in those of longer bonds. Of the couplings, 2 are too small to tell from none, and taken as none. The fit misses the energies by 0.02 meV per spin, where those energies span 14 meV per spin.", "All of one atom's couplings add up to: Fe +12.7 meV. In such a sum each counts as positive where it favours this order. In the model, parallel spins lie 14 meV per spin above this order, with the structure held.", "In the model this order is stable against every small turn, so no spiral, canting or other order lies lower.", "In a classical Monte Carlo (UppASD) it orders at 1.3 K, against 49 K in mean field. Its couplings of over a twentieth of the strongest join the spins only into chains. The Monte Carlo's figure then rests on what little holds the order together, and on the shape of the sample that was simulated, so it isn't given as a value. Whether and where the real crystal orders would also depend on quantum fluctuations and on the anisotropy, which is left out.", "The magnons are from linear spin-wave theory without anisotropy. The long waves' speed in the slowest direction couldn't be settled."]}, "run_times": {"this_property": ["r²SCAN+U single point, 13 runs (spin-polarised): from 14 s (30 atoms, 24 k-points) to 36 s (60 atoms, 12 k-points) on 16 vCPUs (AMD EPYC), summing to 5.7 min.", "UppASD, classical Heisenberg Monte Carlo temperature scan with the model's ground state and spin waves (2 spins and 4 couplings per cell, supercells of some thousands of spins): 30 s on 16 vCPUs (AMD EPYC).", "Together these used 99 vCPU-minutes."]}}